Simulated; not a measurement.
{"formula": "La2Ni15Rh2", "space_group": "R-3m", "property": "plasma frequency and Fermi velocity", "method": {"name": "r²SCAN", "program": "The DFT code and BoltzTraP2 26.3.1", "known_error": "In our tests on 28 metals, its plasma frequencies missed the measured ones by 13% in the median and were mostly too high, most of all in the magnets Fe and FeSn, at 1.7 and 2.6 times the measured."}, "notes": ["BoltzTraP2 interpolated the bands from 672 irreducible k-points. The sums over the Fermi surface are at 300 K, without spin–orbit coupling. The plasma frequency is Drude's, unscreened. All electrons are taken to have one mean free path λ, which isn't calculated. Correlations that make electrons heavier are left out.", "These are the figures of the magnetic order that is given, and can change much with that order.", "The remaining notes are on the crystal's structure and ground state.", "r²SCAN can give a metal moments that are too large, or that the real one lacks, and can choose the wrong order."], "caution": "The crystal's structure or ground state is in some doubt; see the notes after the results.", "structure": {"cell": {"a": 8.42, "c": 12.195}, "sites": [["La", "6c", 0, 0, 0.343], ["Ni", "9d", 0.5, 0, 0.5], ["Ni", "18f", 0.2884, 0, 0], ["Ni", "18h", 0.1661, 0.8339, 0.1763], ["Rh", "6c", 0, 0, 0.1035]], "relaxed_in": "r²SCAN", "starting_structure": "a calculated one from the Alexandria database"}, "values": {"plasma_frequency_eV": 2.77, "rms_fermi_velocity_1e5_m_per_s": 2.02, "resistivity_times_mean_free_path_1e-16_ohm_m2": 16.5, "lowest_plasma_frequency_eV": 2.63, "highest_plasma_frequency_eV": 3.03, "resistivity_times_mean_free_path_along_best_axis_1e-16_ohm_m2": 14.0, "resistivity_times_mean_free_path_along_worst_axis_1e-16_ohm_m2": 18.0, "spin_polarisation_of_current_percent": 36}, "ground_state": {"method": "r²SCAN", "program": "dft", "energy_above_hull_meV_per_atom": 46, "magnetic_order": "ferromagnetic"}, "notes_on_the_results": {"notes": ["The plasma frequency is 2.63 eV in the ab plane and 3.03 along c, with a root mean square of 2.77.", "The resistivity times λ is 18.0 × 10⁻¹⁶ Ω m² in the ab plane and 14.0 along c, with a harmonic mean of 16.5.", "The mean plasma frequency is 2.28 eV for the majority spin and 1.56 eV for the minority spin, which add in squares. In these sums the two spins have 0.17 and 0.77 states per eV and atom, with root-mean-square velocities of 3.88 and 1.26 × 10⁵ m/s. With one relaxation time, the current's spin polarisation is 36%, in favour of the majority spin.", "The remaining notes are on the crystal's structure and ground state.", "The ground state leaves out spin–orbit coupling, which is strong on Rh, and can change or remove the moments, and with them the order and any gap."]}, "run_times": {"this_property": ["r²SCAN single point with band energies, 13 runs (19 atoms, 400 k-points, spin-polarised): from 48 s to 4.0 min (both of those: bands at 160 k-points) on 16 vCPUs, summing to 24 min.", "BoltzTraP2, band interpolation and Boltzmann transport, 4 runs (19 atoms, 29 bands): from 7 s (50 irreducible k-points) to 9 s (672 irreducible k-points) on 4 vCPUs (AMD EPYC), summing to 33 s.", "Together these used 6.6 vCPU-hours."]}}